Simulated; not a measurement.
{"formula": "Sr2RuAgN", "space_group": "P4/mmm", "property": "electric field gradients and quadrupole couplings", "method": {"name": "r²SCAN", "program": "dft", "known_error": "In our tests on 74 crystals, 83 quadrupole couplings of various elements lay typically 10% from the measured ones, and within 25% four times in five, though small ones can be far off."}, "notes": ["The gradients are for atoms at rest. Vzz is the tensor's principal value of largest size. A coupling is the size of eQVzz/h, for the isotope's tabulated quadrupole moment Q (Stone, IAEA, INDC(NDS)-0833, 2021)."], "caution": "Some of these results are doubtful; see the notes after them.", "structure": {"cell": {"a": 5.425, "c": 3.788}, "sites": [["Sr", "2e", 0, 0.5, 0.5], ["Ru", "1a", 0, 0, 0], ["Ag", "1c", 0.5, 0.5, 0], ["N", "1b", 0, 0, 0.5]], "relaxed_in": "r²SCAN", "starting_structure": "a calculated one from the Alexandria database"}, "values": {"sites": {"Sr": {"Vzz_1e21_V_per_m2": -9.66, "asymmetry": 0.34, "isotope": "87Sr", "quadrupole_coupling_size_MHz": 71.3, "highest_NQR_line_MHz": 11.8}, "Ru": {"Vzz_1e21_V_per_m2": -21.2, "asymmetry": 0.0, "isotope": "101Ru", "quadrupole_coupling_size_MHz": 236, "highest_NQR_line_MHz": 70.9}, "Ag": {"Vzz_1e21_V_per_m2": null}, "N": {"Vzz_1e21_V_per_m2": -5.84, "asymmetry": 0.0, "Vzz_axis": "along c (towards a neighbouring Ru)", "isotope": "14N", "quadrupole_coupling_size_MHz": 2.89, "highest_NQR_line_MHz": 2.17}}}, "ground_state": {"method": "r²SCAN", "program": "dft", "energy_above_hull_meV_per_atom": 38, "magnetic_order": "none"}, "notes_on_the_results": {"notes": ["In 10²¹ V/m², Vzz comes out as +0.39 (asymmetry 0.00) at Ag. That isn't given as a value, since it changes much with the k-points.", "By Löwdin's projections, N's p orbital along the axis of Vzz holds 1.46 electrons, and the two across it 1.31 each on average. These counts move charge from anions to cations, so they compare only between sites with like neighbours, and to about 0.03 electron. In our tests an imbalance of under 0.2 electron followed the gradient poorly.", "At Sr and Ru, a coarser mesh of k-points may change the gradient by up to a quarter, or by 0.04 × 10²¹ V/m² where it is small."]}, "run_times": {"this_property": ["r²SCAN single point with electric field gradients, 2 runs (5 atoms): 16 s (1,584 k-points) and 29 s (3,564 k-points) on 4 vCPUs (AMD EPYC).", "r²SCAN single point (5 atoms, 784 k-points): 12 s on 4 vCPUs (AMD EPYC).", "Together these used 3.8 vCPU-minutes."]}}